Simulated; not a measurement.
{"material": "Ti₂Pd₃ on O-terminated diamond(111)", "family": "contacts to diamond", "design": {"semiconductor": "diamond", "face": "(111)", "contact": "Ti2Pd3", "termination": "O"}, "name": "Ti₂Pd₃ on O-terminated diamond(111)", "semiconductor": "diamond", "semiconductor_face": "(111)", "contact": "Ti2Pd3", "contact_structure": "relaxed from COD 1522188", "contact_space_group": "Cmcm", "spin": "none, so any magnetic order is left out", "terminating_element": "O", "segregated_element": null, "method": "Periodic cells of alternating semiconductor and contact, each with two interfaces and its own orientation of the contact, which takes the strain. The learned potential PET-MAD chose each cell's endings and arrangement. Our DFT code then relaxed all but the semiconductor's middle in r²SCAN (PAW, 480 eV). A barrier joins r²SCAN's Fermi level to the bulk's HSE06 band edges through the electrostatic potential in that middle, with spin–orbit coupling in the valence edge. It and the interface energy are means of the cell's two interfaces. The interface energy is against the bulk semiconductor and the strained contact, whose strain energy is the learned potential's, at the chemical potentials given, which are in the middle of any range that is left free, and against the pure element for any added atoms. That with no reservoir has each cell at the potentials that favour it least, of those that the two crystals allow. A relaxation has settled once its forces are under 0.12 eV/Å and the next step promises under 0.03 eV, or once they are under 0.35 eV/Å and two steps have gained under 0.03 eV.", "check_against_measurements": {"summary": "This method failed its comparison with measurements on such contacts. Against published hole barriers of 38 contacts on bare or terminated diamond, it was 0.62 eV off (root mean square), and 0.31 eV too high on average. The difference between two contacts or terminations was 0.66 eV off, which ties with the 0.67 eV of predicting none. Compounds and interface energies are unchecked. That comparison came before terminated faces were made to keep their order, and a rerun of most of those cases was no better. The calculated gap is 5.30 eV, against a measured 5.47 (as quoted by Baumann and Nemanich, Journal of Applied Physics 83, 2072, 1998). So these values are this method's, and aren't known to be a real contact's.", "properties": {}}, "notes": ["the interface energy includes the added atoms' binding, against their own gas or crystal, so it can be negative", "every interface is clean and at 0 K; the search lets the outer 3 to 4 Å of each crystal mix, which for a reactive metal can take up most or all of the contact, as that may be only 11 Å thick", "the search is short and can miss the lowest arrangement, and the barriers have no image lowering or band bending", "the k-mesh is shifted to leave out the zone's centre, so states at a band's very edge aren't sampled; a negative barrier means that the Fermi level lies in the band, and its size is rough", "VASP supplied the band edges' small steps from the k-mesh to the true extrema, and the spin–orbit shift", "each face has one terminating atom for each of its outer atoms, and the search favoured arrangements that keep that layer on it under the contact"], "electron_barrier_eV": 3.07, "hole_barrier_eV": 2.23, "hse06_band_gap_eV": 5.3, "interface_energy_J_per_m2": -6.21, "interface_energy_with_no_reservoir_J_per_m2": -5.7, "values_are": "means over the cells", "cells_without_a_result": 0, "barrier_standard_error_eV": 0.37, "barrier_standard_error_is": "from the 0.52 eV by which such a contact's cells usually scatter", "chemical_potentials_against_the_elements_eV": {"C": 0.0, "Ti": -0.79, "Pd": -0.52}, "cells": [{"contact_face": "(111)", "contact_strains_percent": [3.2, -0.5], "area_angstrom2": 49.4, "formula": "C162O18Pd24Ti20", "electron_barrier_eV": 3.06, "hole_barrier_eV": 2.23, "interface_energy_J_per_m2": -6.21, "k_mesh": [4, 4, 1], "largest_force_eV_per_angstrom": 0.192, "relaxation_settled": true, "thickest_mixed_layer_angstrom": 0.0, "contact_atoms": 44, "contact_atoms_over_3.6_angstrom_from_the_semiconductors": 36, "structure_from_the_learned_potential": {"lattice_angstrom": [[-1.259, 6.541, 0.0], [-7.553, 0.0, 0.0], [-3.47, 2.615, 35.149]], "species": ["Ti", "Pd", "Pd", "Pd", "Pd", "Pd", "Pd", "Ti", "Ti", "Ti", "Ti", "O", "O", "O", "O", "O", "O", "O", "O", "O", "C", "C", "C", "C", "C", "C", "C", "C", "C", "C", "C", "C", "C", "C", "C", "C", "C", "C", "C", "C", "C", "C", "C", "C", "C", "C", "C", "C", "C", "C", "C", "C", "C", "C", "C", "C", "C", "C", "C", "C", "C", "C", "C", "C", "C", "C", "C", "C", "C", "C", "C", "C", "C", "C", "C", "C", "C", "C", "C", "C", "C", "C", "C", "C", "C", "C", "C", "C", "C", "C", "C", "C", "C", "C", "C", "C", "C", "C", "C", "C", "C", "C", "C", "C", "C", "C", "C", "C", "C", "C", "C", "C", "C", "C", "C", "C", "C", "C", "C", "C", "C", "C", "C", "C", "C", "C", "C", "C", "C", "C", "C", "C", "C", "C", "C", "C", "C", "C", "C", "C", "C", "C", "C", "C", "C", "C", "C", "C", "C", "C", "C", "C", "C", "C", "C", "C", "C", "C", "C", "C", "C", "C", "C", "C", "C", "C", "C", "C", "C", "C", "C", "C", "C", "C", "C", "C", "C", "C", "C", "C", "C", "C", "O", "O", "O", "O", "O", "O", "O", "O", "O", "Ti", "Ti", "Ti", "Ti", "Pd", "Pd", "Pd", "Pd", "Pd", "Pd", "Ti", "Ti", "Ti", "Ti", "Pd", "Pd", "Pd", "Pd", "Pd", "Pd", "Ti", "Ti", "Ti", "Ti", "Pd", "Pd", "Pd", "Pd", "Pd", "Pd", "Ti", "Ti", "Ti"], "cartesian_positions_angstrom": [[-2.246, 0.193, -14.099], [-7.511, 3.967, -13.242], [-7.086, 0.765, -13.18], [-4.923, 4.618, -13.148], [-4.379, 1.483, -13.042], [-2.281, 5.083, -12.624], [-1.787, 2.17, -12.524], [-6.46, 2.323, -11.134], [-3.592, 3.486, -11.05], [-7.538, 5.644, -11.03], [-2.528, 0.127, -10.963], [-6.296, 0.737, -9.949], [-1.242, 5.088, -9.888], [-5.043, 2.903, -9.904], [-7.567, 2.903, -9.865], [-6.283, 5.096, -9.885], [-3.782, 5.057, -9.885], [-1.267, 0.704, -9.861], [-3.779, 0.714, -9.852], [-2.485, 2.901, -9.814], [-6.294, 0.727, -8.502], [-1.256, 5.084, -8.481], [-7.561, 2.905, -8.471], [-1.264, 0.722, -8.463], [-6.296, 5.088, -8.48], [-5.042, 2.903, -8.476], [-3.779, 5.081, -8.465], [-3.78, 0.723, -8.458], [-2.51, 2.903, -8.432], [-7.558, 1.446, -7.974], [-7.556, 5.814, -7.971], [-5.038, 1.448, -7.97], [-6.298, 3.635, -7.97], [-2.515, 5.808, -7.962], [-1.256, 3.635, -7.952], [-3.78, 3.63, -7.955], [-5.04, 5.809, -7.954], [-2.52, 1.448, -7.938], [-7.552, 1.453, -6.425], [-7.553, 5.817, -6.425], [-5.041, 1.459, -6.421], [-6.293, 3.634, -6.423], [-1.255, 3.638, -6.417], [-3.785, 3.632, -6.415], [-2.518, 5.813, -6.42], [-5.039, 5.814, -6.416], [-2.515, 1.454, -6.405], [-6.298, 2.181, -5.904], [-2.52, 4.361, -5.907], [-1.254, 2.184, -5.9], [-5.04, 0.003, -5.91], [-7.55, 4.361, -5.906], [-7.551, 0.001, -5.911], [-3.779, 2.179, -5.904], [-2.519, -0.003, -5.901], [-5.038, 4.363, -5.903], [-5.037, 0.003, -4.368], [-6.293, 2.181, -4.362], [-1.256, 2.18, -4.361], [-3.777, 2.177, -4.363], [-2.516, 4.36, -4.368], [-7.551, 4.359, -4.366], [-7.551, -0.003, -4.368], [-3.773, 6.543, -4.362], [-5.035, 4.36, -4.365], [-5.034, 2.906, -3.852], [-6.294, 5.089, -3.852], [-6.295, 0.727, -3.852], [-2.517, 2.906, -3.853], [-3.775, 5.088, -3.851], [-3.777, 0.724, -3.85], [-7.551, 2.906, -3.853], [-1.256, 5.085, -3.85], [-1.253, 0.726, -3.851], [-5.036, 2.907, -2.313], [-6.294, 5.088, -2.313], [-6.294, 0.727, -2.313], [-2.518, 2.907, -2.313], [-3.777, 5.088, -2.313], [-3.777, 0.727, -2.313], [-7.553, 2.907, -2.313], [-1.259, 5.088, -2.313], [-1.259, 0.727, -2.313], [-3.777, 3.634, -1.799], [-5.036, 5.814, -1.799], [-5.036, 1.454, -1.799], [-1.259, 3.634, -1.799], [-2.518, 5.814, -1.799], [-2.518, 1.454, -1.799], [-6.294, 3.634, -1.799], [-7.553, 5.814, -1.799], [-7.553, 1.454, -1.799], [-3.777, 3.634, -0.257], [-5.036, 5.814, -0.257], [-5.036, 1.454, -0.257], [-1.259, 3.634, -0.257], [-2.518, 5.814, -0.257], [-2.518, 1.454, -0.257], [-6.294, 3.634, -0.257], [-7.553, 5.814, -0.257], [-7.553, 1.454, -0.257], [-2.518, 4.361, 0.257], [-3.777, 6.541, 0.257], [-3.777, 2.18, 0.257], [-7.553, 4.361, 0.257], [-1.259, 6.541, 0.257], [-1.259, 2.18, 0.257], [-5.036, 4.361, 0.257], [-6.294, 6.541, 0.257], [-6.294, 2.18, 0.257], [-2.518, 4.361, 1.799], [-3.777, 6.541, 1.799], [-3.777, 2.18, 1.799], [-7.553, 4.361, 1.799], [-1.259, 6.541, 1.799], [-1.259, 2.18, 1.799], [-5.036, 4.361, 1.799], [-6.294, 6.541, 1.799], [-6.294, 2.18, 1.799], [-1.259, 5.088, 2.313], [-1.259, 0.727, 2.313], [-2.518, 2.907, 2.313], [-6.294, 5.088, 2.313], [-6.294, 0.727, 2.313], [-7.553, 2.907, 2.313], [-3.777, 5.088, 2.313], [-3.777, 0.727, 2.313], [-5.036, 2.907, 2.313], [-1.256, 5.091, 3.851], [-1.256, 0.724, 3.856], [-2.52, 2.905, 3.85], [-6.285, 5.09, 3.854], [-6.295, 0.731, 3.85], [-7.552, 2.907, 3.856], [-3.773, 5.092, 3.854], [-3.775, 0.732, 3.854], [-5.031, 2.909, 3.852], [-5.029, 5.82, 4.372], [-1.263, 3.636, 4.361], [-6.291, 3.635, 4.363], [-5.035, 1.456, 4.366], [-2.515, 1.451, 4.371], [-7.552, 1.455, 4.364], [-2.514, 5.812, 4.373], [-7.548, 5.817, 4.361], [-3.775, 3.638, 4.366], [-7.553, 1.455, 5.903], [-6.292, 3.638, 5.903], [-7.553, 5.812, 5.899], [-5.036, 1.458, 5.905], [-2.519, 1.452, 5.91], [-1.262, 3.637, 5.903], [-5.038, 5.814, 5.913], [-3.779, 3.635, 5.908], [-2.514, 5.814, 5.915], [-6.29, 2.184, 6.421], [-5.04, 0.005, 6.417], [-7.554, 4.366, 6.415], [-1.263, 2.179, 6.417], [-5.032, 4.361, 6.429], [-7.548, 0.002, 6.418], [-3.778, 2.181, 6.424], [-3.776, 6.536, 6.421], [-2.524, 4.363, 6.427], [-7.554, 4.361, 7.946], [-5.035, 0.008, 7.957], [-6.289, 2.184, 7.958], [-1.265, 2.18, 7.95], [-5.033, 4.365, 7.978], [-0.006, 0.003, 7.962], [-3.778, 2.175, 7.97], [-2.514, 4.363, 7.973], [-2.516, -0.006, 7.969], [-7.562, 2.906, 8.436], [-6.294, 5.091, 8.456], [-6.298, 0.734, 8.462], [-1.256, 5.09, 8.465], [-5.029, 2.911, 8.478], [-3.775, 0.723, 8.477], [-2.515, 2.906, 8.47], [-1.265, 0.73, 8.474], [-3.772, 5.085, 8.504], [-7.587, 2.906, 9.819], [-6.298, 5.095, 9.851], [-6.298, 0.753, 9.883], [-1.249, 5.104, 9.864], [-3.786, 0.718, 9.881], [-2.502, 2.918, 9.866], [-5.027, 2.907, 9.906], [-1.272, 0.718, 9.883], [-3.774, 5.069, 9.95], [-7.541, 5.682, 10.966], [-2.532, 0.165, 11.026], [-6.473, 2.325, 11.047], [-3.608, 3.485, 11.138], [-0.732, 3.642, 12.524], [-0.243, 0.728, 12.624], [-5.688, 4.327, 13.038], [-5.147, 1.182, 13.141], [-2.98, 5.044, 13.189], [-2.561, 1.849, 13.249], [-7.823, 5.618, 14.098], [-7.08, 2.429, 14.365], [-4.763, 6.335, 14.626], [-4.149, 3.142, 14.749], [-0.907, 0.34, 15.359], [-1.586, 3.738, 15.393], [-5.741, 0.796, 16.065], [-6.43, 4.49, 16.082], [-3.068, 1.574, 16.533], [-3.726, 4.978, 16.659], [-7.988, 2.197, 17.202], [-8.598, 5.508, 17.339], [-4.939, 2.917, 17.809], [-5.55, 6.229, 17.946], [-2.258, 3.451, 18.491], [-1.658, 0.312, 18.618], [-7.111, 3.935, 19.067], [-6.539, 1.088, 19.081], [-4.399, 4.686, 19.756], [-3.82, 1.548, 19.792], [-1.84, 5.284, 20.403], [-1.221, 2.089, 20.52], [-6.455, 5.996, 20.782]]}, "structure_relaxed_in_r2scan": {"lattice_angstrom": [[-1.259, 6.541, 0.0], [-7.553, 0.0, 0.0], [-3.558, 2.593, 35.115]], "species": ["Ti", "Pd", "Pd", "Pd", "Pd", "Pd", "Pd", "Ti", "Ti", "Ti", "Ti", "O", "O", "O", "O", "O", "O", "O", "O", "O", "C", "C", "C", "C", "C", "C", "C", "C", "C", "C", "C", "C", "C", "C", "C", "C", "C", "C", "C", "C", "C", "C", "C", "C", "C", "C", "C", "C", "C", "C", "C", "C", "C", "C", "C", "C", "C", "C", "C", "C", "C", "C", "C", "C", "C", "C", "C", "C", "C", "C", "C", "C", "C", "C", "C", "C", "C", "C", "C", "C", "C", "C", "C", "C", "C", "C", "C", "C", "C", "C", "C", "C", "C", "C", "C", "C", "C", "C", "C", "C", "C", "C", "C", "C", "C", "C", "C", "C", "C", "C", "C", "C", "C", "C", "C", "C", "C", "C", "C", "C", "C", "C", "C", "C", "C", "C", "C", "C", "C", "C", "C", "C", "C", "C", "C", "C", "C", "C", "C", "C", "C", "C", "C", "C", "C", "C", "C", "C", "C", "C", "C", "C", "C", "C", "C", "C", "C", "C", "C", "C", "C", "C", "C", "C", "C", "C", "C", "C", "C", "C", "C", "C", "C", "C", "C", "C", "C", "C", "C", "C", "C", "C", "O", "O", "O", "O", "O", "O", "O", "O", "O", "Ti", "Ti", "Ti", "Ti", "Pd", "Pd", "Pd", "Pd", "Pd", "Pd", "Ti", "Ti", "Ti", "Ti", "Pd", "Pd", "Pd", "Pd", "Pd", "Pd", "Ti", "Ti", "Ti", "Ti", "Pd", "Pd", "Pd", "Pd", "Pd", "Pd", "Ti", "Ti", "Ti"], "cartesian_positions_angstrom": [[-2.202, 0.224, -14.114], [-7.503, 4.01, -13.339], [-6.972, 0.779, -13.254], [-4.887, 4.606, -13.124], [-4.314, 1.571, -13.028], [-2.257, 5.166, -12.568], [-1.689, 2.141, -12.463], [-6.446, 2.314, -11.148], [-3.595, 3.486, -11.072], [-7.539, 5.651, -11.052], [-2.534, 0.134, -10.975], [-6.299, 0.736, -9.946], [-1.24, 5.089, -9.876], [-5.037, 2.911, -9.912], [-7.564, 2.901, -9.868], [-6.277, 5.091, -9.881], [-3.777, 5.066, -9.885], [-1.268, 0.716, -9.856], [-3.793, 0.725, -9.848], [-2.477, 2.899, -9.818], [-6.297, 0.73, -8.515], [-1.25, 5.089, -8.492], [-7.558, 2.904, -8.49], [-1.266, 0.725, -8.475], [-6.293, 5.09, -8.497], [-5.038, 2.909, -8.494], [-3.775, 5.084, -8.479], [-3.778, 0.727, -8.471], [-2.51, 2.908, -8.455], [-7.554, 1.449, -7.978], [-7.55, 5.819, -7.976], [-5.04, 1.454, -7.982], [-6.295, 3.635, -7.977], [-2.514, 5.811, -7.966], [-1.254, 3.637, -7.957], [-3.779, 3.634, -7.962], [-5.036, 5.811, -7.964], [-2.519, 1.454, -7.944], [-7.55, 1.45, -6.429], [-7.551, 5.818, -6.43], [-5.042, 1.452, -6.431], [-6.294, 3.632, -6.43], [-1.254, 3.635, -6.421], [-3.781, 3.635, -6.421], [-2.52, 5.813, -6.424], [-5.034, 5.812, -6.424], [-2.52, 1.454, -6.415], [-6.296, 2.179, -5.911], [-2.517, 4.361, -5.91], [-1.256, 2.178, -5.91], [-5.035, -0.001, -5.913], [-7.55, 4.362, -5.912], [-7.552, -0.003, -5.913], [-3.783, 2.18, -5.91], [-2.519, 0.0, -5.905], [-5.039, 4.359, -5.907], [-5.035, -0.002, -4.37], [-6.298, 2.179, -4.368], [-1.258, 2.178, -4.369], [-3.778, 2.182, -4.368], [-2.52, 4.361, -4.369], [-7.553, 4.363, -4.369], [-7.552, 0.0, -4.37], [-3.778, 6.544, -4.366], [-5.034, 4.36, -4.367], [-5.038, 2.906, -3.854], [-6.293, 5.085, -3.854], [-6.293, 0.724, -3.855], [-2.517, 2.908, -3.855], [-3.777, 5.09, -3.853], [-3.78, 0.728, -3.854], [-7.555, 2.908, -3.855], [-1.261, 5.088, -3.855], [-1.258, 0.725, -3.854], [-5.036, 2.907, -2.313], [-6.294, 5.088, -2.313], [-6.294, 0.727, -2.313], [-2.518, 2.907, -2.313], [-3.777, 5.088, -2.313], [-3.777, 0.727, -2.313], [-7.553, 2.907, -2.313], [-1.259, 5.088, -2.313], [-1.259, 0.727, -2.313], [-3.777, 3.634, -1.799], [-5.036, 5.814, -1.799], [-5.036, 1.454, -1.799], [-1.259, 3.634, -1.799], [-2.518, 5.814, -1.799], [-2.518, 1.454, -1.799], [-6.294, 3.634, -1.799], [-7.553, 5.814, -1.799], [-7.553, 1.454, -1.799], [-3.777, 3.634, -0.257], [-5.036, 5.814, -0.257], [-5.036, 1.454, -0.257], [-1.259, 3.634, -0.257], [-2.518, 5.814, -0.257], [-2.518, 1.454, -0.257], [-6.294, 3.634, -0.257], [-7.553, 5.814, -0.257], [-7.553, 1.454, -0.257], [-2.518, 4.361, 0.257], [-3.777, 6.541, 0.257], [-3.777, 2.18, 0.257], [-7.553, 4.361, 0.257], [-1.259, 6.541, 0.257], [-1.259, 2.18, 0.257], [-5.036, 4.361, 0.257], [-6.294, 6.541, 0.257], [-6.294, 2.18, 0.257], [-2.518, 4.361, 1.799], [-3.777, 6.541, 1.799], [-3.777, 2.18, 1.799], [-7.553, 4.361, 1.799], [-1.259, 6.541, 1.799], [-1.259, 2.18, 1.799], [-5.036, 4.361, 1.799], [-6.294, 6.541, 1.799], [-6.294, 2.18, 1.799], [-1.259, 5.088, 2.313], [-1.259, 0.727, 2.313], [-2.518, 2.907, 2.313], [-6.294, 5.088, 2.313], [-6.294, 0.727, 2.313], [-7.553, 2.907, 2.313], [-3.777, 5.088, 2.313], [-3.777, 0.727, 2.313], [-5.036, 2.907, 2.313], [-1.26, 5.085, 3.854], [-1.26, 0.722, 3.855], [-2.52, 2.908, 3.854], [-6.29, 5.087, 3.854], [-6.292, 0.724, 3.853], [-7.552, 2.904, 3.855], [-3.78, 5.092, 3.855], [-3.774, 0.733, 3.854], [-5.031, 2.911, 3.854], [-5.037, 5.821, 4.369], [-1.259, 3.631, 4.367], [-6.292, 3.633, 4.366], [-5.035, 1.456, 4.364], [-2.515, 1.455, 4.37], [-7.552, 1.45, 4.365], [-2.518, 5.811, 4.37], [-7.552, 5.812, 4.364], [-3.774, 3.639, 4.369], [-7.553, 1.452, 5.906], [-6.292, 3.634, 5.907], [-7.555, 5.815, 5.903], [-5.032, 1.455, 5.904], [-2.521, 1.452, 5.913], [-1.258, 3.631, 5.908], [-5.035, 5.816, 5.913], [-3.776, 3.638, 5.912], [-2.519, 5.812, 5.913], [-6.29, 2.179, 6.418], [-5.038, 0.003, 6.42], [-7.552, 4.362, 6.417], [-1.262, 2.175, 6.422], [-5.032, 4.361, 6.428], [-7.554, 0.001, 6.424], [-3.778, 2.184, 6.428], [-3.776, 6.537, 6.43], [-2.516, 4.359, 6.43], [-7.55, 4.36, 7.946], [-5.032, 0.003, 7.96], [-6.292, 2.18, 7.959], [-1.262, 2.176, 7.958], [-5.032, 4.357, 7.98], [-0.001, 0.003, 7.967], [-3.775, 2.18, 7.975], [-2.517, 4.364, 7.979], [-2.521, -0.008, 7.976], [-7.56, 2.906, 8.456], [-6.291, 5.088, 8.472], [-6.292, 0.731, 8.48], [-1.252, 5.088, 8.475], [-5.033, 2.903, 8.495], [-3.776, 0.725, 8.497], [-2.512, 2.908, 8.492], [-1.267, 0.723, 8.491], [-3.776, 5.081, 8.516], [-7.593, 2.915, 9.819], [-6.278, 5.088, 9.849], [-6.293, 0.748, 9.885], [-1.249, 5.097, 9.856], [-3.791, 0.724, 9.882], [-2.505, 2.912, 9.869], [-5.032, 2.902, 9.914], [-1.277, 0.725, 9.876], [-3.771, 5.077, 9.947], [-7.538, 5.679, 10.975], [-2.529, 0.163, 11.053], [-6.474, 2.328, 11.073], [-3.623, 3.499, 11.149], [-0.819, 3.673, 12.47], [-0.253, 0.65, 12.572], [-5.747, 4.244, 13.031], [-5.175, 1.211, 13.125], [-3.09, 5.036, 13.254], [-2.561, 1.805, 13.337], [-7.854, 5.593, 14.115], [-7.199, 2.402, 14.318], [-4.862, 6.322, 14.653], [-4.228, 3.116, 14.767], [-0.96, 0.34, 15.357], [-1.635, 3.718, 15.406], [-5.79, 0.813, 16.034], [-6.459, 4.475, 16.039], [-3.126, 1.58, 16.539], [-3.774, 4.962, 16.637], [-8.005, 2.188, 17.2], [-8.608, 5.502, 17.306], [-5.006, 2.907, 17.81], [-5.608, 6.221, 17.918], [-2.285, 3.447, 18.48], [-1.675, 0.289, 18.578], [-7.154, 3.936, 19.078], [-6.565, 1.055, 19.085], [-4.426, 4.691, 19.71], [-3.843, 1.529, 19.76], [-1.833, 5.294, 20.351], [-1.2, 2.088, 20.466], [-6.413, 6.007, 20.801]]}}, {"contact_face": "(111)", "contact_strains_percent": [3.2, -0.5], "area_angstrom2": 49.4, "formula": "C162O18Pd24Ti20", "electron_barrier_eV": 3.07, "hole_barrier_eV": 2.22, "interface_energy_J_per_m2": -6.21, "k_mesh": [4, 4, 1], "largest_force_eV_per_angstrom": 0.347, "relaxation_settled": true, "thickest_mixed_layer_angstrom": 0.0, "contact_atoms": 44, "contact_atoms_over_3.6_angstrom_from_the_semiconductors": 36, "structure_from_the_learned_potential": {"lattice_angstrom": [[-1.259, 6.541, 0.0], [-7.553, 0.0, 0.0], [-1.566, 1.767, 35.133]], "species": ["Ti", "Pd", "Pd", "Pd", "Pd", "Pd", "Pd", "Ti", "Ti", "Ti", "Ti", "O", "O", "O", "O", "O", "O", "O", "O", "O", "C", "C", "C", "C", "C", "C", "C", "C", "C", "C", "C", "C", "C", "C", "C", "C", "C", "C", "C", "C", "C", "C", "C", "C", "C", "C", "C", "C", "C", "C", "C", "C", "C", "C", "C", "C", "C", "C", "C", "C", "C", "C", "C", "C", "C", "C", "C", "C", "C", "C", "C", "C", "C", "C", "C", "C", "C", "C", "C", "C", "C", "C", "C", "C", "C", "C", "C", "C", "C", "C", "C", "C", "C", "C", "C", "C", "C", "C", "C", "C", "C", "C", "C", "C", "C", "C", "C", "C", "C", "C", "C", "C", "C", "C", "C", "C", "C", "C", "C", "C", "C", "C", "C", "C", "C", "C", "C", "C", "C", "C", "C", "C", "C", "C", "C", "C", "C", "C", "C", "C", "C", "C", "C", "C", "C", "C", "C", "C", "C", "C", "C", "C", "C", "C", "C", "C", "C", "C", "C", "C", "C", "C", "C", "C", "C", "C", "C", "C", "C", "C", "C", "C", "C", "C", "C", "C", "C", "C", "C", "C", "C", "C", "O", "O", "O", "O", "O", "O", "O", "O", "O", "Ti", "Ti", "Ti", "Ti", "Pd", "Pd", "Pd", "Pd", "Pd", "Pd", "Ti", "Ti", "Ti", "Ti", "Pd", "Pd", "Pd", "Pd", "Pd", "Pd", "Ti", "Ti", "Ti", "Ti", "Pd", "Pd", "Pd", "Pd", "Pd", "Pd", "Ti", "Ti", "Ti"], "cartesian_positions_angstrom": [[-2.788, 1.223, -14.094], [-6.334, 4.013, -13.255], [-5.499, 0.651, -13.174], [-1.369, 3.339, -13.13], [-1.911, 6.472, -13.038], [-4.022, 2.876, -12.612], [-4.505, 5.796, -12.497], [-7.373, 5.634, -11.139], [-2.686, 4.472, -11.033], [-6.305, 2.314, -11.016], [-2.499, 1.297, -10.966], [-6.294, 0.694, -9.942], [-5.054, 2.883, -9.876], [-1.246, 5.07, -9.9], [-3.765, 0.728, -9.86], [-7.554, 2.89, -9.868], [-6.266, 5.087, -9.858], [-2.512, 2.91, -9.872], [-1.248, 0.722, -9.857], [-3.802, 5.075, -9.816], [-6.289, 0.721, -8.496], [-5.041, 2.902, -8.471], [-3.772, 0.73, -8.46], [-7.553, 2.907, -8.465], [-1.252, 5.084, -8.474], [-6.288, 5.085, -8.46], [-2.513, 2.916, -8.447], [-1.256, 0.731, -8.46], [-3.786, 5.089, -8.435], [-5.032, 1.448, -7.965], [-7.553, 5.818, -7.965], [-7.549, 1.446, -7.964], [-6.291, 3.632, -7.95], [-1.252, 3.636, -7.952], [-2.514, 5.817, -7.952], [-3.786, 3.629, -7.946], [-5.034, 5.821, -7.932], [-2.515, 1.45, -7.937], [-5.036, 1.447, -6.42], [-7.546, 1.454, -6.419], [-7.55, 5.811, -6.418], [-1.251, 3.626, -6.413], [-2.512, 5.809, -6.416], [-6.291, 3.629, -6.415], [-5.038, 5.812, -6.405], [-2.514, 1.454, -6.405], [-3.77, 3.622, -6.411], [-7.548, 4.356, -5.909], [-6.289, 2.176, -5.907], [-6.293, 6.537, -5.905], [-1.254, 2.174, -5.905], [-2.509, 4.358, -5.905], [-3.774, 2.172, -5.903], [-7.55, -0.004, -5.907], [-5.031, 4.355, -5.897], [-2.514, -0.005, -5.899], [-7.55, 4.357, -4.366], [-1.255, 2.172, -4.365], [-2.518, 4.358, -4.363], [-6.288, 2.178, -4.366], [-6.293, 6.536, -4.365], [-3.775, 2.176, -4.364], [-8.808, 6.547, -4.361], [-5.03, 4.356, -4.357], [-2.51, -0.003, -4.353], [-5.031, 2.903, -3.846], [-6.29, 5.081, -3.848], [-6.287, 0.725, -3.846], [-2.514, 2.905, -3.849], [-3.774, 5.082, -3.845], [-3.776, 0.724, -3.849], [-7.549, 2.899, -3.847], [-1.256, 5.086, -3.852], [-1.253, 0.725, -3.841], [-5.036, 2.907, -2.313], [-6.294, 5.088, -2.313], [-6.294, 0.727, -2.313], [-2.518, 2.907, -2.313], [-3.777, 5.088, -2.313], [-3.777, 0.727, -2.313], [-7.553, 2.907, -2.313], [-1.259, 5.088, -2.313], [-1.259, 0.727, -2.313], [-3.777, 3.634, -1.799], [-5.036, 5.814, -1.799], [-5.036, 1.454, -1.799], [-1.259, 3.634, -1.799], [-2.518, 5.814, -1.799], [-2.518, 1.454, -1.799], [-6.294, 3.634, -1.799], [-7.553, 5.814, -1.799], [-7.553, 1.454, -1.799], [-3.777, 3.634, -0.257], [-5.036, 5.814, -0.257], [-5.036, 1.454, -0.257], [-1.259, 3.634, -0.257], [-2.518, 5.814, -0.257], [-2.518, 1.454, -0.257], [-6.294, 3.634, -0.257], [-7.553, 5.814, -0.257], [-7.553, 1.454, -0.257], [-2.518, 4.361, 0.257], [-3.777, 6.541, 0.257], [-3.777, 2.18, 0.257], [-7.553, 4.361, 0.257], [-1.259, 6.541, 0.257], [-1.259, 2.18, 0.257], [-5.036, 4.361, 0.257], [-6.294, 6.541, 0.257], [-6.294, 2.18, 0.257], [-2.518, 4.361, 1.799], [-3.777, 6.541, 1.799], [-3.777, 2.18, 1.799], [-7.553, 4.361, 1.799], [-1.259, 6.541, 1.799], [-1.259, 2.18, 1.799], [-5.036, 4.361, 1.799], [-6.294, 6.541, 1.799], [-6.294, 2.18, 1.799], [-1.259, 5.088, 2.313], [-1.259, 0.727, 2.313], [-2.518, 2.907, 2.313], [-6.294, 5.088, 2.313], [-6.294, 0.727, 2.313], [-7.553, 2.907, 2.313], [-3.777, 5.088, 2.313], [-3.777, 0.727, 2.313], [-5.036, 2.907, 2.313], [-1.261, 5.089, 3.849], [-1.257, 0.727, 3.842], [-2.515, 2.909, 3.85], [-6.296, 5.088, 3.847], [-6.293, 0.723, 3.845], [-7.552, 2.908, 3.847], [-3.772, 5.089, 3.848], [-3.775, 0.726, 3.844], [-5.035, 2.905, 3.85], [-2.517, 5.821, 4.36], [-2.515, 1.451, 4.361], [-7.551, 1.452, 4.359], [-3.778, 3.635, 4.355], [-1.254, 3.635, 4.36], [-5.034, 5.814, 4.359], [-5.036, 1.449, 4.362], [-6.293, 3.632, 4.362], [-7.554, 5.814, 4.361], [-2.518, 1.451, 5.902], [-2.511, 5.81, 5.901], [-7.546, 1.454, 5.904], [-3.78, 3.632, 5.898], [-1.256, 3.631, 5.9], [-5.036, 1.451, 5.909], [-5.034, 5.813, 5.901], [-7.552, 5.814, 5.904], [-6.29, 3.629, 5.906], [-1.255, 2.174, 6.406], [-5.036, 4.362, 6.411], [-2.515, 4.358, 6.407], [-3.778, 2.179, 6.409], [-3.773, 6.534, 6.408], [-5.035, -0.005, 6.417], [-6.292, 2.177, 6.425], [-7.549, 4.359, 6.416], [-7.547, 0.002, 6.419], [-1.253, 2.173, 7.934], [-3.777, 6.537, 7.939], [-2.512, 4.359, 7.942], [-3.778, 2.182, 7.942], [-5.033, 4.359, 7.952], [-6.298, 6.544, 7.959], [-7.554, 4.354, 7.956], [-6.293, 2.176, 7.969], [-7.55, 0.002, 7.965], [-2.505, 2.9, 8.427], [-3.778, 0.726, 8.446], [-3.773, 5.082, 8.455], [-1.26, 0.724, 8.447], [-6.292, 5.084, 8.464], [-5.038, 2.906, 8.469], [-1.254, 5.088, 8.463], [-7.557, 2.902, 8.461], [-6.294, 0.732, 8.495], [-2.479, 2.911, 9.809], [-3.782, 0.728, 9.844], [-1.264, 0.719, 9.848], [-3.773, 5.077, 9.874], [-6.292, 5.094, 9.868], [-7.583, 2.899, 9.858], [-1.239, 5.104, 9.868], [-5.042, 2.907, 9.895], [-6.293, 0.75, 9.94], [-2.528, 0.157, 10.958], [-7.54, 5.667, 11.012], [-3.599, 3.514, 11.025], [-6.466, 2.35, 11.132], [-1.777, 2.19, 12.498], [-2.273, 5.109, 12.61], [-4.374, 1.512, 13.032], [-4.917, 4.625, 13.131], [-7.081, 0.787, 13.177], [-7.512, 3.982, 13.256], [-2.246, 0.219, 14.084], [-2.963, 3.402, 14.349], [-6.561, 6.037, 14.605], [-5.912, 2.687, 14.749], [-1.611, 5.495, 15.346], [-0.919, 2.076, 15.391], [-4.337, 5.027, 16.031], [-3.629, 1.34, 16.087], [-7.004, 4.258, 16.515], [-6.331, 0.836, 16.662], [-2.091, 3.623, 17.191], [-1.462, 0.304, 17.326], [-5.134, 2.904, 17.8], [-5.765, 6.125, 17.938], [-7.817, 2.373, 18.47], [-8.406, 5.494, 18.615], [-2.968, 1.866, 19.047], [-3.519, 4.721, 19.1], [-5.677, 1.131, 19.743], [-6.246, 4.258, 19.785], [-0.69, 0.518, 20.379], [-1.291, 3.712, 20.522], [-4.889, 6.348, 20.784]]}, "structure_relaxed_in_r2scan": {"lattice_angstrom": [[-1.259, 6.541, 0.0], [-7.553, 0.0, 0.0], [-1.491, 1.768, 35.124]], "species": ["Ti", "Pd", "Pd", "Pd", "Pd", "Pd", "Pd", "Ti", "Ti", "Ti", "Ti", "O", "O", "O", "O", "O", "O", "O", "O", "O", "C", "C", "C", "C", "C", "C", "C", "C", "C", "C", "C", "C", "C", "C", "C", "C", "C", "C", "C", "C", "C", "C", "C", "C", "C", "C", "C", "C", "C", "C", "C", "C", "C", "C", "C", "C", "C", "C", "C", "C", "C", "C", "C", "C", "C", "C", "C", "C", "C", "C", "C", "C", "C", "C", "C", "C", "C", "C", "C", "C", "C", "C", "C", "C", "C", "C", "C", "C", "C", "C", "C", "C", "C", "C", "C", "C", "C", "C", "C", "C", "C", "C", "C", "C", "C", "C", "C", "C", "C", "C", "C", "C", "C", "C", "C", "C", "C", "C", "C", "C", "C", "C", "C", "C", "C", "C", "C", "C", "C", "C", "C", "C", "C", "C", "C", "C", "C", "C", "C", "C", "C", "C", "C", "C", "C", "C", "C", "C", "C", "C", "C", "C", "C", "C", "C", "C", "C", "C", "C", "C", "C", "C", "C", "C", "C", "C", "C", "C", "C", "C", "C", "C", "C", "C", "C", "C", "C", "C", "C", "C", "C", "C", "O", "O", "O", "O", "O", "O", "O", "O", "O", "Ti", "Ti", "Ti", "Ti", "Pd", "Pd", "Pd", "Pd", "Pd", "Pd", "Ti", "Ti", "Ti", "Ti", "Pd", "Pd", "Pd", "Pd", "Pd", "Pd", "Ti", "Ti", "Ti", "Ti", "Pd", "Pd", "Pd", "Pd", "Pd", "Pd", "Ti", "Ti", "Ti"], "cartesian_positions_angstrom": [[-2.828, 1.225, -14.116], [-6.348, 3.984, -13.332], [-5.609, 0.669, -13.253], [-1.405, 3.388, -13.124], [-1.972, 6.422, -13.038], [-4.036, 2.83, -12.577], [-4.598, 5.843, -12.474], [-7.403, 5.663, -11.178], [-2.7, 4.498, -11.063], [-6.308, 2.334, -11.039], [-2.511, 1.303, -10.995], [-6.306, 0.718, -9.951], [-5.058, 2.924, -9.881], [-1.268, 5.103, -9.92], [-3.774, 0.735, -9.863], [-7.568, 2.922, -9.885], [-6.289, 5.103, -9.877], [-2.541, 2.921, -9.892], [-1.251, 0.721, -9.857], [-3.822, 5.099, -9.819], [-6.295, 0.728, -8.523], [-5.045, 2.914, -8.496], [-3.779, 0.73, -8.484], [-7.557, 2.913, -8.501], [-1.263, 5.089, -8.5], [-6.299, 5.097, -8.5], [-2.524, 2.912, -8.486], [-1.261, 0.733, -8.479], [-3.788, 5.098, -8.456], [-5.041, 1.458, -7.984], [-7.563, 5.822, -7.994], [-7.552, 1.458, -7.977], [-6.299, 3.641, -7.972], [-1.263, 3.637, -7.981], [-2.516, 5.819, -7.962], [-3.784, 3.639, -7.965], [-5.046, 5.821, -7.956], [-2.524, 1.458, -7.961], [-5.037, 1.453, -6.437], [-7.547, 1.459, -6.428], [-7.559, 5.818, -6.44], [-1.254, 3.634, -6.435], [-2.515, 5.81, -6.42], [-6.289, 3.636, -6.43], [-5.034, 5.812, -6.422], [-2.521, 1.456, -6.424], [-3.776, 3.632, -6.422], [-7.55, 4.362, -5.922], [-6.289, 2.183, -5.916], [-6.295, 6.541, -5.92], [-1.261, 2.18, -5.917], [-2.511, 4.355, -5.912], [-3.78, 2.18, -5.91], [-7.554, 0.005, -5.919], [-5.035, 4.359, -5.91], [-2.517, 0.002, -5.912], [-7.555, 4.359, -4.378], [-1.253, 2.185, -4.376], [-2.513, 4.354, -4.37], [-6.293, 2.178, -4.373], [-6.291, 6.536, -4.375], [-3.778, 2.177, -4.371], [-8.811, 6.546, -4.377], [-5.034, 4.365, -4.372], [-2.516, -0.0, -4.371], [-5.034, 2.91, -3.857], [-6.298, 5.083, -3.856], [-6.29, 0.722, -3.855], [-2.517, 2.9, -3.855], [-3.771, 5.086, -3.855], [-3.776, 0.726, -3.854], [-7.549, 2.908, -3.855], [-1.256, 5.092, -3.858], [-1.258, 0.731, -3.857], [-5.036, 2.907, -2.313], [-6.294, 5.088, -2.313], [-6.294, 0.727, -2.313], [-2.518, 2.907, -2.313], [-3.777, 5.088, -2.313], [-3.777, 0.727, -2.313], [-7.553, 2.907, -2.313], [-1.259, 5.088, -2.313], [-1.259, 0.727, -2.313], [-3.777, 3.634, -1.799], [-5.036, 5.814, -1.799], [-5.036, 1.454, -1.799], [-1.259, 3.634, -1.799], [-2.518, 5.814, -1.799], [-2.518, 1.454, -1.799], [-6.294, 3.634, -1.799], [-7.553, 5.814, -1.799], [-7.553, 1.454, -1.799], [-3.777, 3.634, -0.257], [-5.036, 5.814, -0.257], [-5.036, 1.454, -0.257], [-1.259, 3.634, -0.257], [-2.518, 5.814, -0.257], [-2.518, 1.454, -0.257], [-6.294, 3.634, -0.257], [-7.553, 5.814, -0.257], [-7.553, 1.454, -0.257], [-2.518, 4.361, 0.257], [-3.777, 6.541, 0.257], [-3.777, 2.18, 0.257], [-7.553, 4.361, 0.257], [-1.259, 6.541, 0.257], [-1.259, 2.18, 0.257], [-5.036, 4.361, 0.257], [-6.294, 6.541, 0.257], [-6.294, 2.18, 0.257], [-2.518, 4.361, 1.799], [-3.777, 6.541, 1.799], [-3.777, 2.18, 1.799], [-7.553, 4.361, 1.799], [-1.259, 6.541, 1.799], [-1.259, 2.18, 1.799], [-5.036, 4.361, 1.799], [-6.294, 6.541, 1.799], [-6.294, 2.18, 1.799], [-1.259, 5.088, 2.313], [-1.259, 0.727, 2.313], [-2.518, 2.907, 2.313], [-6.294, 5.088, 2.313], [-6.294, 0.727, 2.313], [-7.553, 2.907, 2.313], [-3.777, 5.088, 2.313], [-3.777, 0.727, 2.313], [-5.036, 2.907, 2.313], [-1.257, 5.09, 3.857], [-1.256, 0.723, 3.853], [-2.514, 2.907, 3.858], [-6.291, 5.086, 3.857], [-6.288, 0.723, 3.853], [-7.551, 2.909, 3.857], [-3.774, 5.09, 3.855], [-3.775, 0.728, 3.855], [-5.033, 2.904, 3.856], [-2.516, 5.815, 4.371], [-2.514, 1.451, 4.369], [-7.548, 1.451, 4.364], [-3.776, 3.636, 4.363], [-1.256, 3.636, 4.366], [-5.034, 5.815, 4.368], [-5.034, 1.451, 4.372], [-6.29, 3.631, 4.37], [-7.55, 5.814, 4.368], [-2.515, 1.452, 5.91], [-2.511, 5.814, 5.909], [-7.545, 1.452, 5.908], [-3.778, 3.636, 5.906], [-1.252, 3.632, 5.905], [-5.033, 1.452, 5.913], [-5.031, 5.818, 5.91], [-7.549, 5.811, 5.909], [-6.292, 3.63, 5.914], [-1.251, 2.178, 6.418], [-5.037, 4.363, 6.427], [-2.512, 4.361, 6.417], [-3.777, 2.182, 6.424], [-3.77, 6.537, 6.42], [-5.038, -0.003, 6.428], [-6.289, 2.177, 6.435], [-7.55, 4.359, 6.428], [-7.544, -0.001, 6.427], [-1.252, 2.182, 7.953], [-3.772, 6.538, 7.957], [-2.511, 4.362, 7.959], [-3.776, 2.177, 7.967], [-5.036, 4.363, 7.978], [-6.296, 6.542, 7.978], [-7.556, 4.367, 7.97], [-6.298, 2.182, 7.989], [-7.549, 0.008, 7.976], [-2.506, 2.906, 8.46], [-3.774, 0.72, 8.482], [-3.771, 5.083, 8.482], [-1.26, 0.73, 8.481], [-6.295, 5.086, 8.5], [-5.037, 2.907, 8.495], [-1.256, 5.094, 8.491], [-7.556, 2.913, 8.498], [-6.294, 0.734, 8.519], [-2.476, 2.908, 9.822], [-3.794, 0.73, 9.859], [-1.265, 0.72, 9.861], [-3.769, 5.082, 9.89], [-6.286, 5.08, 9.883], [-7.567, 2.906, 9.875], [-1.24, 5.084, 9.875], [-5.038, 2.911, 9.915], [-6.299, 0.743, 9.948], [-2.53, 0.157, 10.994], [-7.547, 5.668, 11.037], [-3.604, 3.506, 11.061], [-6.453, 2.338, 11.175], [-1.712, 2.159, 12.476], [-2.273, 5.169, 12.58], [-4.338, 1.576, 13.037], [-4.906, 4.608, 13.123], [-6.996, 0.79, 13.249], [-7.515, 4.017, 13.334], [-2.23, 0.231, 14.115], [-2.888, 3.421, 14.324], [-6.485, 6.042, 14.648], [-5.857, 2.707, 14.771], [-1.573, 5.484, 15.36], [-0.89, 2.097, 15.41], [-4.302, 5.016, 16.022], [-3.619, 1.35, 16.053], [-6.96, 4.244, 16.536], [-6.304, 0.849, 16.646], [-2.083, 3.629, 17.199], [-1.47, 0.31, 17.312], [-5.081, 2.913, 17.812], [-5.728, 6.135, 17.924], [-7.799, 2.374, 18.478], [-8.402, 5.52, 18.586], [-2.931, 1.873, 19.072], [-3.507, 4.749, 19.102], [-5.659, 1.125, 19.714], [-6.236, 4.282, 19.766], [-0.691, 0.517, 20.352], [-1.322, 3.724, 20.474], [-4.919, 6.345, 20.8]]}}], "notes_on_the_results": {"notes": ["the search could add or remove atoms at the chemical potentials given, as if from a reservoir, and the interface energy includes what that gained; had the two crystals been their only source, with pure elements left over, the same cells would give −5.70 J/m², or less if those elements reacted in turn"]}, "run_times": ["structure search with the learned potential PET-MAD, 4 runs (174 to 224 atoms): 789 to 1,892 s each on 16 vCPUs (AMD EPYC, Intel Xeon).", "r²SCAN relaxation in our DFT code, 2 runs (224 atoms): 199 to 593 s each on 16 vCPUs (AMD EPYC).", "r²SCAN single point in our DFT code, 2 runs (224 atoms): 715 to 716 s each on 16 vCPUs (AMD EPYC)."]}